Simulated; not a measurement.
{"formula": "GdCrTeO6", "space_group": "P-31c", "property": "electronic permittivity and Born charges", "method": {"name": "HSE06 perturbation theory, with the ions held, on the structure from r²SCAN+U (U = 1 eV on Cr), in its magnetic order and averaged over that order's domains", "program": "dft", "known_error": "In our tests of HSE06 on 15 magnetic insulators, beside four in which it gave no value or didn't finish, the electronic permittivity was typically 6% from the measured one, and no crystal's mean error was much over 10%, except in two compounds of Eu, whose values were 20 and 51% too high."}, "notes": ["The indices and the reflectance, at normal incidence, hold well below the gap and above the vibrations, and the polarisability is by Clausius and Mossotti's relation. A single permittivity is a mean over directions, and the single index and the reflectance follow from the mean electronic permittivity. The principal indices are listed lowest first, and the birefringence is their spread.", "Tensors have x along a and y in the plane of a and b, and a Born tensor is that of the atom at its site's listed position, with a row for each direction of the field.", "The structure's stability wasn't tested in HSE06.", "The values leave out spin–orbit coupling.", "The remaining notes are on the crystal's structure and ground state.", "In our tests on oxides, the gap in r²SCAN with a U missed measured ones by 0.5 eV on average, and was about as often too wide as too narrow.", "r²SCAN+U can choose the wrong magnetic order, or give one to a crystal that really has none."], "caution": "The crystal's structure or ground state is in some doubt; see the notes after the results.", "structure": {"cell": {"a": 5.137, "c": 9.899}, "sites": [["Gd", "2b", 0, 0, 0], ["Cr", "2c", "1/3", "2/3", 0.25], ["Te", "2d", "2/3", "1/3", 0.25], ["O", "12i", 0.0089, 0.3684, 0.6418]], "relaxed_in": "r²SCAN+U (U = 1 eV on Cr)", "starting_structure": "a calculated one from the Materials Project"}, "values": {"electronic_permittivity": 3.82, "refractive_index": 1.96, "principal_refractive_indices": [1.863, 2.001, 2.001], "birefringence": 0.138, "reflectance_below_the_gap": 0.105, "electronic_polarisability_Å3_per_formula_unit": 13.1, "electronic_permittivity_tensor": [[4.0, 0, 0], [0, 4.0, 0], [0, 0, 3.47]], "born_charges_e": [{"site": "Gd", "mean": 4.37, "tensor": [[4.06, -0.14, 0], [0.14, 4.06, 0], [0, 0, 4.98]]}, {"site": "Cr", "mean": 2.98, "tensor": [[3.45, 0, 0], [0, 3.45, 0], [0, 0, 2.03]]}, {"site": "Te", "mean": 5.1, "tensor": [[5.62, 0, 0], [0, 5.62, 0], [0, 0, 4.05]]}, {"site": "O", "mean": -2.07, "tensor": [[-2.31, -0.19, 0.41], [-0.14, -2.07, -0.63], [0.37, -0.73, -1.84]]}]}, "ground_state": {"method": "r²SCAN+U", "program": "dft", "energy_above_hull_meV_per_atom": 0, "magnetic_order": "antiferromagnetic"}, "notes_on_the_results": {"notes": ["The remaining notes are on the crystal's structure and ground state.", "Learned potentials relaxed some other structures of this formula and put them higher, and DFT didn't calculate them, so one may still be lower."]}, "run_times": {"this_property": ["HSE06 single point (36 atoms, 6 k-points, spin-polarised): 36 s on 16 vCPUs (AMD EPYC).", "HSE06 DFPT permittivity and Born charges with their ground state (36 atoms, 6 k-points, further k-points of its own for the field's response, spin-polarised): 7.8 min on 32 vCPUs (Intel Xeon).", "Together these used 4.3 vCPU-hours."]}}